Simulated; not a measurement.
{"formula": "CaW2O6", "space_group": "C2/m", "property": "magnetic ordering temperature, exchange couplings and magnons", "method": {"name": "r²SCAN linear response, with a classical Monte Carlo", "program": "The DFT code and UppASD 6.0.2"}, "notes": ["These values belong to the calculated collinear order, which may well not be the real one, and another order would have others.", "The spins are turned slightly, with all the electrons free to relax, and the energy is mapped on E = −Σ J e·e over pairs of unit vectors, so a positive J favours parallel spins.", "The response leaves out the U with which the crystal was relaxed.", "The model leaves out anisotropy, which can hold a collinear order against a small gain.", "The Curie–Weiss temperature is much rougher than an ordering temperature, and can have the wrong sign where couplings compete.", "A coupling's neighbours are the number of such pairs that an atom of its first site has, on average.", "With the same couplings, quantum spins S would have mean-field and Curie–Weiss temperatures (S + 1)/S times as large as these classical ones.", "The values leave out spin–orbit coupling.", "The remaining notes are on the crystal's structure and ground state.", "The gap in r²SCAN+U may be too narrow, but a U on Mo or W can also open a gap in a crystal that is really a metal.", "The magnetic orders were compared without spin–orbit coupling, which is strong on W, and can change which is lowest.", "r²SCAN+U can choose the wrong magnetic order, or give one to a crystal that really has none.", "A U can give moments to a compound with one d electron that really has none, as it does the metal SrVO₃, and VO₂, whose ions really pair.", "With a U, an order of the d orbitals can distort a crystal far more than it really does."], "caution": "Some of these results are doubtful; see the notes after them.", "structure": {"cell": {"a": 5.1, "b": 9.525, "c": 4.907, "beta": 91.25}, "sites": [["Ca", "2a", 0, 0, 0], ["W", "4h", 0, 0.3407, 0.5], ["O", "4i", 0.3701, 0, 0.7177], ["O", "8j", 0.1894, 0.182, 0.2867]], "relaxed_in": "r²SCAN+U (U = 3 eV on W)", "starting_structure": "a calculated one from the Alexandria database"}, "values": {"curie_temperature_K": null, "mean_field_temperature_K": 196, "curie_weiss_temperature_K": 195, "model_keeps_the_order": false, "magnon_bandwidth_meV": null, "mean_spins_with_what_they_induce_μB": {"W": 1.0}, "chief_couplings": [{"pair": "W–W", "distance_Å": 3.03, "neighbours": 1, "J_meV": 12.1}, {"pair": "W–W", "distance_Å": 3.08, "neighbours": 2, "J_meV": 19.8}, {"pair": "W–W", "distance_Å": 5.1, "neighbours": 2, "J_meV": -1.0}, {"pair": "W–W", "distance_Å": 5.4, "neighbours": 4, "J_meV": 0.38}, {"pair": "W–W", "distance_Å": 7.15, "neighbours": 2, "J_meV": -0.15}]}, "ground_state": {"method": "r²SCAN+U", "program": "dft", "energy_above_hull_meV_per_atom": 84, "magnetic_order": "ferromagnetic", "kind_of_order_is_decided_in_this_method": false}, "notes_on_the_results": {"notes": ["In this calculation it is an insulator.", "All of one atom's couplings add up to: W +50.4 meV. The model fades them out between 7 and 14 Å, and each sum is of the faded ones, though the chief couplings are given whole.", "Cooled in UppASD, the model ends in another collinear order, 0.13 meV per spin below this order. That gain is 0.5% of the cooled state's energy. In that state the W–W pairs at 4.91 Å that are parallel in this order have a mean cosine of −1.00, and the W–W pairs at 7.15 Å that are parallel in this order have a mean cosine of −1.00.", "In a classical Monte Carlo (UppASD) the cooled state orders at 78 K, against 196 K in mean field. Since that state isn't the collinear order that was calculated, only the mean-field figure, which is nearly the same for both, is given as a value. In one direction its order has next to no stiffness, since its layers or chains are hardly coupled or since couplings cancel, and a lone layer or chain of such spins never quite orders. So the Monte Carlo's figure is only an estimate: the temperature at which the order spreads across the finite sample that was simulated, or across one of its layers. Whether and where the real crystal orders would depend on its anisotropy and on quantum fluctuations, which are left out.", "The response is on a k-mesh of 120 points, with a smearing of 0.05 eV.", "The remaining notes are on the crystal's structure and ground state.", "The crystal's relaxation began in space group P-31m with 9 atoms in the primitive cell, and didn't keep that symmetry.", "The magnetic order is undecided, since an order that lay near or below parallel spins in rougher runs has no final run on this structure.", "A U works against bonds between atoms of Mo or W, and favours moments in their place: in our tests with r²SCAN, it removed the pairs of MoO₂'s measured structure, and took the real La₂Mo₂O₇ from 9 to 67 meV per atom above the hull. Here such atoms have moments and lie near enough to bond, so those moments, the structure and any gap may be false, and the crystal may seem more stable than it is."]}, "run_times": {"this_property": ["r²SCAN single point (18 atoms, 64 k-points, spin-polarised, light settings): 9 s on 16 vCPUs (AMD EPYC).", "r²SCAN single point with exchange couplings (18 atoms, 120 k-points, spin-polarised): 7.8 min on 16 vCPUs (Intel Xeon).", "UppASD, classical Heisenberg Monte Carlo temperature scan with the model's ground state (4 spins and 378 couplings per cell, supercells of some thousands of spins): 4.1 min on 2 vCPUs (AMD EPYC).", "Together these used 2.2 vCPU-hours."]}}